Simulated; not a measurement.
{"formula": "Cu3Co3S8", "space_group": "R-3m", "property": "optical response and colour of a metal", "method": {"name": "r²SCAN", "program": "dft", "known_error": "In our tests on 21 metals, its reflectance near 633 nm missed the measured one by 4 percentage points in the median, but by 19 to 28 in copper, TiN and AuAl₂, and in an earlier test by 38 in VN."}, "notes": ["The spectrum is that of independent particles, without local fields or spin–orbit coupling. The free electrons' damping isn't calculated, but taken as 0.1 eV. The transitions between bands are smeared by 0.1 eV, and their lifetimes, which would smooth peaks and dips, are left out.", "A reflectance is a flat surface's at normal incidence, and the colour is that of its mirror reflection in daylight. They and ε are means over polarisations. The film is free-standing and has that mean ε, and the sunlight is AM1.5G. The sphere is far smaller than the wavelength, and a value for a range is a mean over photon energy.", "r²SCAN puts the filled d bands of Cu too high, so any transitions from them begin too low, in a true metal by some tenths of an eV.", "The lowest plasmon is taken as the first energy at which ε₁ rises through zero with an ε₂ under 2, or under 5 if that zero is sharp. The strongest peak of energy loss can lie far higher. Over 8 eV ε₁ often grazes zero, so the plasmon can be many eV wide, and another zero could have counted. Its energy hasn't been tested against measurement."], "structure": {"cell": {"a": 6.663, "c": 16.763}, "sites": [["Cu", "3a", 0, 0, 0], ["Cu", "6c", 0, 0, 0.3736], ["Co", "9d", 0.5, 0, 0.5], ["S", "6c", 0, 0, 0.2378], ["S", "18h", 0.1533, 0.8467, 0.0911]], "relaxed_in": "r²SCAN", "starting_structure": "a calculated one from the Alexandria database"}, "values": {"unscreened_plasma_energy_of_free_electrons_eV": 2.44, "least_unscreened_plasma_energy_over_polarisations_eV": 2.33, "polarisation_of_plasmon_and_onset": "along c", "lowest_plasmon_eV": 21.51, "interband_onset_eV": null, "reflectance_percent": {"450 nm": 45, "550 nm": 47, "633 nm": 43, "650 nm": 42}, "permittivity_at_633_nm": {"ε1": 7.1, "ε2": 14}, "interband_ε2": {"0.5 eV": 40, "0.75 eV": 23, "1 eV": 8.0, "1.25 eV": 10, "1.5 eV": 16, "2 eV": 14, "3 eV": 8.7, "5 eV": 2.8}, "colour_CIELAB": {"L*": 74, "a*": -5, "b*": 1, "C*": 6}, "sunlight_absorbed_by_an_opaque_piece_percent": 55, "daylight_through_a_10_nm_film_percent": 28, "width_of_hyperbolic_range_eV": 0.0, "absorption_of_a_small_sphere_in_water_um2_per_um3": {"400 to 700 nm": 18, "700 to 1350 nm": 6.5}, "mean_interband_ε2_from_800_to_2500_nm": 18}, "ground_state": {"method": "r²SCAN", "program": "dft", "energy_above_hull_meV_per_atom": 35, "magnetic_order": "none"}, "notes_on_the_results": {"notes": ["The free electrons' plasma energy is 2.44 eV (2.3 across c and 2.6 along c). The plasmon is given for light polarised along c, where the crystal conducts best. That polarisation's ε₁ first rises through zero at 1.02 eV, but with an ε₂ of 6.0 that is too damped to count as a plasmon. The lowest zero that is sharp, or has little loss, is the plasmon at 21.51 eV.", "Up to 8 eV, the mean ε₂ of the transitions between bands has a local peak of 18 at 2.4 eV. For light polarised along c, the ε₂ of the transitions between bands is already over 1 at 0.3 eV, the lowest energy that is looked at, so no onset is given. A clear window, in which it stays under 1 just above the plasmon, is looked for only where the plasmon lies under 5 eV.", "At 633 nm, depending on the polarisation, it reflects 42% across c and 45% along c, a contrast of 4 points by the unrounded values.", "Between 0.5 and 5 eV, a small sphere of it in water absorbs with its most prominent peak at 4.66 eV, where its cross-section for each volume is 82 μm² per μm³ and ε is −0.98 + 3.9i for the polarisation that absorbs most. The sphere's plasmon needs ε₁ near −3.5 and a small ε₂.", "From 2.63 eV to 4.31 eV, ε₁ is negative for one polarisation and positive for another, and that is the widest of several such stretches. But to count as hyperbolic it has to be larger in size than ε₂ in both, and no such range is 0.05 eV wide. Within that stretch it comes nearest at 2.81 eV, where ε is −2.0 + 11i across c and 1.2 + 6.7i along c."]}, "run_times": {"this_property": ["r²SCAN single point with independent-particle optics (14 atoms, 7×7×7 k-mesh, 160 bands, k·p interpolation between the k-points): 1.8 min on 4 vCPUs (AMD EPYC)."]}}